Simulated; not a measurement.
{"formula": "V6RhCu", "space_group": "Pm-3", "property": "plasma frequency and Fermi velocity", "method": {"name": "r²SCAN", "program": "The DFT code and BoltzTraP2 26.3.1", "known_error": "In our tests on 28 metals, its plasma frequencies missed the measured ones by 13% in the median and were mostly too high, most of all in the magnets Fe and FeSn, at 1.7 and 2.6 times the measured."}, "notes": ["BoltzTraP2 interpolated the bands from 791 irreducible k-points. The sums over the Fermi surface are at 300 K, without spin–orbit coupling. The plasma frequency is Drude's, unscreened. All electrons are taken to have one mean free path λ, which isn't calculated. Correlations that make electrons heavier are left out."], "values": {"plasma_frequency_eV": 2.96, "rms_fermi_velocity_1e5_m_per_s": 2.24, "resistivity_times_mean_free_path_1e-16_ohm_m2": 14.2}, "structure": {"cell": {"a": 4.712}, "sites": [["V", "6f", 0.2506, 0, 0.5], ["Rh", "1a", 0, 0, 0], ["Cu", "1b", 0.5, 0.5, 0.5]], "relaxed_in": "r²SCAN", "starting_structure": "a calculated one, made by putting other elements into a structure from the Materials Project or the Crystallography Open Database and relaxing it with the learned potential PET-OMat"}, "ground_state": {"method": "r²SCAN", "program": "dft", "energy_above_hull_meV_per_atom": 34, "magnetic_order": "none"}, "notes_on_the_results": {"notes": ["On their own k-mesh, these sums have 0.87 states per eV and atom at the Fermi level."]}, "run_times": {"this_property": ["r²SCAN single point with band energies, 2 runs (8 atoms, 432 k-points): 11 s (bands at 48 k-points) and 17 s (bands at 121 k-points) on 4 vCPUs (AMD EPYC).", "r²SCAN single point with band energies, 5 runs (8 atoms, 432 k-points): from 9 s (bands at 295 k-points) to 14 s (bands at 791 k-points) on 16 vCPUs (AMD EPYC), summing to 57 s.", "BoltzTraP2, band interpolation and Boltzmann transport, 4 runs (8 atoms): from 4 s (8 bands, 121 irreducible k-points) to 11 s (8 bands, 791 irreducible k-points) on 4 vCPUs (AMD EPYC), summing to 27 s.", "Together these used 19 vCPU-minutes."]}}